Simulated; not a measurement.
{"formula": "KBiSnCl6", "space_group": "P4_2nm", "property": "orbital make-up of the electronic states", "method": {"name": "r²SCAN+rVV10, with Löwdin's projections of the states", "program": "our DFT code", "known_error": "In our tests on 61 crystals, our DFT code and VASP agreed within 0.05 eV on a centre and 1 point on a share nine times in ten, but another choice of orbitals often changes a share by 10 to 60% of itself, and typically moves a centre by 0.1 eV, or by 0.3 for an early metal's d and 0.7 for a metal's p."}, "notes": ["Our DFT code projects the states on free atoms' orbitals, made orthogonal by Löwdin's method, and our own script averages over energy, so counts and shares are approximate.", "A shell's centre is the mean energy of the middle 80% of its filled states, over all its element's atoms, and its marks are the means around their 10% and 90% points. Its count includes its share of the bonds, so a formally empty shell has one too.", "Energies are from the valence-band top, and states are counted down to −17 eV. A shell may have gaps between its marks, so its centre is a mean and needn't be a level. Weight in a distant band can pull a mark far out, and the centre too.", "The shares of the highest filled and the lowest empty state are means over any states that are degenerate with them. Those within 0.3 eV can differ, since a flatter band nearby can outweigh that state.", "The rest of the states lies in shells that aren't named, such as most elements' outer s, or in no orbital, as between the atoms. Most metals' empty p shells aren't projected on, so their neighbours' counts and shares take in part of that weight.", "These states are calculated without spin–orbit coupling, which would split Bi 6p and Sn 5p.", "The remaining notes are on the crystal's structure and ground state.", "Without spin–orbit coupling, the gap in r²SCAN+rVV10 of a compound of Pb, Bi or Po can be far wider than the real one, as it is in PbTe and Bi₂Te₃.", "With spin–orbit coupling a gap in r²SCAN+rVV10 is usually too narrow, so it needn't be nearer the real one than the gap without."], "structure": {"cell": {"a": 6.723, "c": 12.875}, "sites": [["K", "2a", 0, 0, 0], ["Bi", "2a", 0, 0, 0.3333], ["Sn", "2a", 0, 0, 0.6681], ["Cl", "4c", 0.1839, 0.1839, 0.4975], ["Cl", "4c", 0.203, 0.203, 0.1851], ["Cl", "4c", 0.2153, 0.2153, 0.823]], "relaxed_in": "r²SCAN+rVV10", "starting_structure": "a calculated one from the Alexandria database"}, "values": {"filled_shells": {"K 3p": {"electrons_per_atom": 6.0, "centre_eV": -12.4, "lower_mark_eV": -12.4, "upper_mark_eV": -12.4}, "Bi 6s": {"electrons_per_atom": 2.0, "centre_eV": -9.84, "lower_mark_eV": -13.8, "upper_mark_eV": -2.6}, "Bi 6p": {"electrons_per_atom": 1.8, "centre_eV": null, "lower_mark_eV": null, "upper_mark_eV": -3.3}, "Sn 5s": {"electrons_per_atom": 1.9, "centre_eV": -4.7, "lower_mark_eV": -7.5, "upper_mark_eV": -0.4}, "Sn 5p": {"electrons_per_atom": 1.3, "centre_eV": null, "lower_mark_eV": null, "upper_mark_eV": -2.8}, "Cl 3p": {"electrons_per_atom": 5.5, "centre_eV": -2.61, "lower_mark_eV": -4.4, "upper_mark_eV": -1.6}}, "shares_within_0.3_eV_of_the_valence_band_top_percent": {"Cl 3p": 64, "Sn 5s": 28, "Bi 6s": 5, "Bi 6p": 1, "the rest": 2}, "shares_within_0.3_eV_of_the_conduction_band_bottom_percent": {"Bi 6p": 45, "Sn 5p": 27, "Cl 3p": 15, "the rest": 13}, "shares_of_the_highest_filled_state_percent": {"Cl 3p": 65, "Sn 5s": 26, "Bi 6s": 7, "Bi 6p": 1, "the rest": 2}, "shares_of_the_lowest_empty_state_percent": {"Bi 6p": 46, "Sn 5p": 29, "Cl 3p": 14, "the rest": 11}}, "ground_state": {"method": "r²SCAN+rVV10", "program": "our DFT code", "energy_above_hull_meV_per_atom": 65, "magnetic_order": "none"}, "notes_on_the_results": {"notes": ["Part of Bi 6p lies far down, among the s bands, which pull its lower mark down to −15.0 eV, and can pull its centre too, which comes out at −5.55 eV, so neither is given as a value.", "Part of Sn 5p lies far down, among the s bands, which pull its lower mark down to −15.0 eV, and can pull its centre too, which comes out at −5.31 eV, so neither is given as a value.", "The highest energy at which K 3p holds most of the states is −12.33 eV, and the next band begins 1.90 eV above that."]}, "run_times": {"this_property": ["Our DFT code, r²SCAN+rVV10 single point with density of states (18 atoms, 48 k-points, 405-point k-mesh for the density of states): 73 s on 16 vCPUs (Intel Xeon)."]}}